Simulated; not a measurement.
{"series": "Responses to fields and strains: HfO2 with n Ca on cation sites and 2n Nb on cation sites, in a cell of 32 formula units, stress-free", "what_changes": "the number n", "about": "These values are gathered from the members' own records, and the series may have further members that aren't given here. A pair of members is compared in the methods that have both. The methods disagree on it if two put it in opposite orders, each by more than any stated margin, and it's otherwise too close to tell if one is within that margin. Signs are counted likewise. A percentage is null where the mean size is within the margin. Agreement between methods doesn't show that they're right.", "quantities": [{"quantity": "the polar phase's mean static permittivity", "methods_and_checks": ["DFT, for one domain at 0 K, from structures that the learned potential PET-MAD proposed. Each functional has its own relaxations. Against measurements, the static permittivity of stress-free cells in r²SCAN+rVV10 had errors of −31 to +145% (8 values) in HfO2 and its alloys and −11 to +27% (6 values) in ZrO2 and its alloys."], "members": [{"member": "n = 0 (Hf32O64)", "r²SCAN+rVV10": 20.9, "r²SCAN": 21.6, "PBEsol": 22.3, "LDA": 21.1, "HSE06": 20.8}, {"member": "n = 1 (Hf29Nb2CaO64)", "r²SCAN+rVV10": 22.0, "r²SCAN": 22.8, "PBEsol": 23.4, "LDA": 22.0, "HSE06": 22.1}, {"member": "n = 2 (Hf26Nb4Ca2O64)", "note": "Its own record lists a doubt. The polar phase's ions don't respond linearly to fields of ±1 MV/cm in r²SCAN+rVV10, so its linear values may hold only for much smaller ones. The polar phase's ions don't respond linearly to strains of ±0.5% in r²SCAN+rVV10, so its linear values may hold only for much smaller ones.", "r²SCAN+rVV10": 25.5, "r²SCAN": 26.4, "PBEsol": 26.1, "LDA": 23.9, "HSE06": 24.7}], "agreement": {"margin": 0.2, "all methods": {"on_each_member's_sign": {"agree": 3, "disagree": 0}, "on_each_pair's_order": {"agree": 3, "disagree": 0}}, "r²SCAN against r²SCAN+rVV10": {"on_each_member's_sign": {"agree": 3, "disagree": 0}, "on_each_pair's_order": {"agree": 3, "disagree": 0}, "mean_difference": 0.8, "mean_absolute_difference_as_percent_of_the_mean_size": 3.5, "mean_absolute_difference_in_changes_between_members_as_percent_of_their_mean_size": 4.3}, "PBEsol against r²SCAN+rVV10": {"on_each_member's_sign": {"agree": 3, "disagree": 0}, "on_each_pair's_order": {"agree": 3, "disagree": 0}, "mean_difference": 1.13, "mean_absolute_difference_as_percent_of_the_mean_size": 5.0, "mean_absolute_difference_in_changes_between_members_as_percent_of_their_mean_size": 17.4}, "LDA against r²SCAN+rVV10": {"on_each_member's_sign": {"agree": 3, "disagree": 0}, "on_each_pair's_order": {"agree": 3, "disagree": 0}, "mean_difference": -0.467, "mean_absolute_difference_as_percent_of_the_mean_size": 2.6, "mean_absolute_difference_in_changes_between_members_as_percent_of_their_mean_size": 39.1}, "HSE06 against r²SCAN+rVV10": {"on_each_member's_sign": {"agree": 3, "disagree": 0}, "on_each_pair's_order": {"agree": 3, "disagree": 0}, "mean_difference": -0.267, "mean_absolute_difference_as_percent_of_the_mean_size": 1.5, "mean_absolute_difference_in_changes_between_members_as_percent_of_their_mean_size": 19.6}}}, {"quantity": "the polar phase's e33, in C/m²", "methods_and_checks": ["DFT, for one domain at 0 K, from structures that the learned potential PET-MAD proposed. Each functional has its own relaxations. Signs are for an axis along the polarisation, as counted from the fluorite structure. This quantity wasn't checked against measurements in HfO2 or ZrO2."], "members": [{"member": "n = 0 (Hf32O64)", "r²SCAN+rVV10": -1.4, "r²SCAN": -1.27, "PBEsol": -1.34, "LDA": -1.47, "HSE06": -1.3}, {"member": "n = 1 (Hf29Nb2CaO64)", "r²SCAN+rVV10": -1.37, "r²SCAN": -1.26, "PBEsol": -1.3, "LDA": -1.44, "HSE06": -1.28}, {"member": "n = 2 (Hf26Nb4Ca2O64)", "note": "Its own record lists a doubt. The polar phase's ions don't respond linearly to fields of ±1 MV/cm in r²SCAN+rVV10, so its linear values may hold only for much smaller ones. The polar phase's ions don't respond linearly to strains of ±0.5% in r²SCAN+rVV10, so its linear values may hold only for much smaller ones.", "r²SCAN+rVV10": -1.44, "r²SCAN": -1.37, "PBEsol": -1.2, "LDA": -1.21, "HSE06": -1.23}], "agreement": {"margin": 0.015, "all methods": {"on_each_member's_sign": {"agree": 3, "disagree": 0}, "on_each_pair's_order": {"agree": 0, "disagree": 2, "too_close_to_tell": 1}}, "r²SCAN against r²SCAN+rVV10": {"on_each_member's_sign": {"agree": 3, "disagree": 0}, "on_each_pair's_order": {"agree": 2, "disagree": 0, "too_close_to_tell": 1}, "mean_difference": 0.103, "mean_absolute_difference_as_percent_of_the_mean_size": 7.4, "mean_absolute_difference_in_changes_between_members_as_percent_of_their_mean_size": 85.7}, "PBEsol against r²SCAN+rVV10": {"on_each_member's_sign": {"agree": 3, "disagree": 0}, "on_each_pair's_order": {"agree": 1, "disagree": 2}, "mean_difference": 0.123, "mean_absolute_difference_as_percent_of_the_mean_size": 8.8, "mean_absolute_difference_in_changes_between_members_as_percent_of_their_mean_size": 257.1}, "LDA against r²SCAN+rVV10": {"on_each_member's_sign": {"agree": 3, "disagree": 0}, "on_each_pair's_order": {"agree": 1, "disagree": 2}, "mean_difference": 0.03, "mean_absolute_difference_as_percent_of_the_mean_size": 8.8, "mean_absolute_difference_in_changes_between_members_as_percent_of_their_mean_size": 428.6}, "HSE06 against r²SCAN+rVV10": {"on_each_member's_sign": {"agree": 3, "disagree": 0}, "on_each_pair's_order": {"agree": 1, "disagree": 2}, "mean_difference": 0.133, "mean_absolute_difference_as_percent_of_the_mean_size": 9.5, "mean_absolute_difference_in_changes_between_members_as_percent_of_their_mean_size": 171.4}}}, {"quantity": "the polar phase's d33 with its plane clamped, in pm/V", "methods_and_checks": ["DFT, for one domain at 0 K, from structures that the learned potential PET-MAD proposed. Each functional has its own relaxations. Signs are for an axis along the polarisation, as counted from the fluorite structure. This quantity wasn't checked against measurements in HfO2 or ZrO2."], "members": [{"member": "n = 0 (Hf32O64)", "r²SCAN+rVV10": -3.42, "r²SCAN": -3.1, "PBEsol": -3.42, "LDA": -3.64, "HSE06": -3.11}, {"member": "n = 1 (Hf29Nb2CaO64)", "r²SCAN+rVV10": -3.5, "r²SCAN": -3.18, "PBEsol": -3.46, "LDA": -3.71, "HSE06": -3.2}, {"member": "n = 2 (Hf26Nb4Ca2O64)", "note": "Its own record lists a doubt. The polar phase's ions don't respond linearly to fields of ±1 MV/cm in r²SCAN+rVV10, so its linear values may hold only for much smaller ones. The polar phase's ions don't respond linearly to strains of ±0.5% in r²SCAN+rVV10, so its linear values may hold only for much smaller ones.", "r²SCAN+rVV10": -3.83, "r²SCAN": -3.67, "PBEsol": -3.22, "LDA": -3.08, "HSE06": -3.14}], "agreement": {"margin": 0.05, "all methods": {"on_each_member's_sign": {"agree": 3, "disagree": 0}, "on_each_pair's_order": {"agree": 0, "disagree": 2, "too_close_to_tell": 1}}, "r²SCAN against r²SCAN+rVV10": {"on_each_member's_sign": {"agree": 3, "disagree": 0}, "on_each_pair's_order": {"agree": 3, "disagree": 0}, "mean_difference": 0.267, "mean_absolute_difference_as_percent_of_the_mean_size": 7.4, "mean_absolute_difference_in_changes_between_members_as_percent_of_their_mean_size": 39.0}, "PBEsol against r²SCAN+rVV10": {"on_each_member's_sign": {"agree": 3, "disagree": 0}, "on_each_pair's_order": {"agree": 0, "disagree": 2, "too_close_to_tell": 1}, "mean_difference": 0.217, "mean_absolute_difference_as_percent_of_the_mean_size": 6.0, "mean_absolute_difference_in_changes_between_members_as_percent_of_their_mean_size": 148.8}, "LDA against r²SCAN+rVV10": {"on_each_member's_sign": {"agree": 3, "disagree": 0}, "on_each_pair's_order": {"agree": 1, "disagree": 2}, "mean_difference": 0.107, "mean_absolute_difference_as_percent_of_the_mean_size": 11.0, "mean_absolute_difference_in_changes_between_members_as_percent_of_their_mean_size": 236.6}, "HSE06 against r²SCAN+rVV10": {"on_each_member's_sign": {"agree": 3, "disagree": 0}, "on_each_pair's_order": {"agree": 1, "disagree": 1, "too_close_to_tell": 1}, "mean_difference": 0.433, "mean_absolute_difference_as_percent_of_the_mean_size": 12.1, "mean_absolute_difference_in_changes_between_members_as_percent_of_their_mean_size": 95.1}}}, {"quantity": "the tetragonal phase's mean static permittivity", "methods_and_checks": ["DFT, for one domain at 0 K, from structures that the learned potential PET-MAD proposed. Each functional has its own relaxations. Against measurements, the static permittivity of stress-free cells in r²SCAN+rVV10 had errors of −31 to +145% (8 values) in HfO2 and its alloys and −11 to +27% (6 values) in ZrO2 and its alloys."], "members": [{"member": "n = 0 (Hf32O64)", "r²SCAN+rVV10": 79.6, "r²SCAN": 122.1, "PBEsol": 85.4, "LDA": 56.2, "HSE06": 81.3}, {"member": "n = 1 (Hf29Nb2CaO64)", "note": "In every method the tetragonal cell has distorted with the cell's own period, and only 34 to 38% of the Hf and Zr that could have eight bonds keep them. That can halve its permittivity.", "r²SCAN+rVV10": 28.5, "r²SCAN": 29.8, "PBEsol": 30.6, "LDA": 29.2, "HSE06": 28.8}, {"member": "n = 2 (Hf26Nb4Ca2O64)", "note": "In every method the tetragonal cell has distorted with the cell's own period, and only 15 to 58% of the Hf and Zr that could have eight bonds keep them. That can halve its permittivity. In r²SCAN+rVV10 the tetragonal cell would deform if it were wholly free, so its permittivity is only that of a held cell. The other methods weren't tested for that.", "PBEsol": 37.2, "LDA": 43.0, "HSE06": 49.4}]}, {"quantity": "the monoclinic phase's mean static permittivity", "methods_and_checks": ["DFT, for one domain at 0 K, from structures that the learned potential PET-MAD proposed. Each functional has its own relaxations. Against measurements, the static permittivity of stress-free cells in r²SCAN+rVV10 had errors of −31 to +145% (8 values) in HfO2 and its alloys and −11 to +27% (6 values) in ZrO2 and its alloys."], "members": [{"member": "n = 0 (Hf32O64)", "r²SCAN+rVV10": 17.3, "r²SCAN": 17.6, "PBEsol": 18.2, "LDA": 17.5, "HSE06": 17.0}, {"member": "n = 1 (Hf29Nb2CaO64)", "r²SCAN+rVV10": 18.2, "r²SCAN": 18.6, "PBEsol": 19.2, "LDA": 18.3, "HSE06": 18.0}, {"member": "n = 2 (Hf26Nb4Ca2O64)", "r²SCAN+rVV10": 18.7, "r²SCAN": 19.2, "PBEsol": 19.7, "LDA": 18.7, "HSE06": 18.6}], "agreement": {"margin": 0.2, "all methods": {"on_each_member's_sign": {"agree": 3, "disagree": 0}, "on_each_pair's_order": {"agree": 3, "disagree": 0}}, "r²SCAN against r²SCAN+rVV10": {"on_each_member's_sign": {"agree": 3, "disagree": 0}, "on_each_pair's_order": {"agree": 3, "disagree": 0}, "mean_difference": 0.4, "mean_absolute_difference_as_percent_of_the_mean_size": 2.2, "mean_absolute_difference_in_changes_between_members_as_percent_of_their_mean_size": 14.3}, "PBEsol against r²SCAN+rVV10": {"on_each_member's_sign": {"agree": 3, "disagree": 0}, "on_each_pair's_order": {"agree": 3, "disagree": 0}, "mean_difference": 0.967, "mean_absolute_difference_as_percent_of_the_mean_size": 5.4, "mean_absolute_difference_in_changes_between_members_as_percent_of_their_mean_size": 7.1}, "LDA against r²SCAN+rVV10": {"on_each_member's_sign": {"agree": 3, "disagree": 0}, "on_each_pair's_order": {"agree": 3, "disagree": 0}, "mean_difference": 0.1, "mean_absolute_difference_as_percent_of_the_mean_size": 0.6, "mean_absolute_difference_in_changes_between_members_as_percent_of_their_mean_size": 14.3}, "HSE06 against r²SCAN+rVV10": {"on_each_member's_sign": {"agree": 3, "disagree": 0}, "on_each_pair's_order": {"agree": 3, "disagree": 0}, "mean_difference": -0.2, "mean_absolute_difference_as_percent_of_the_mean_size": 1.1, "mean_absolute_difference_in_changes_between_members_as_percent_of_their_mean_size": 14.3}}}]}